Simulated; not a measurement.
{"material": "amorphous La₀.₈Hf₀.₂O₁.₆ on 4H-SiC", "family": "amorphous insulators on GaN and silicon carbide", "design": {"channel": "4H-SiC", "host": "La", "guest": "Hf", "share": 0.2, "nitrogen": 0}, "what": "one periodic stack of partly crystallised La₀.₈Hf₀.₂O₁.₆ and 4H-SiC(0001), with two interfaces", "formula": "Hf7La28C120H24O68Si120", "method": "Quenched from the melt with the learned potential PET-MAD, and partly relaxed in r²SCAN with the channel's inner planes held. The barriers use this stack's line-up, HSE06 edges for the channel, and dielectric-dependent PBE0 edges for the vibrating glass. The channel is two mirrored halves, whose backs are capped with hydrogen and face each other across a gap.", "check_against_measurements": {"summary": "Barriers for holes were compared with 18 photoemission values from three groups, mostly of simple oxides on GaN. A change of insulator within one group's values was 0.63 eV off, against 1.03 eV for predicting no change, but among the metal oxides alone it was hardly better than predicting no change. Barriers for electrons failed the same check (1.6 eV off, no better than no change), and oxynitrides, the interface's own dipole and the other properties are unchecked.", "properties": {"barrier for holes": {"bar": "missed, with an error in a change of 0.63 eV, where 0.5 was allowed and predicting no change gives 1.03", "least_change_taken_as_resolved": "0.65 eV"}}, "failed": {"barrier for electrons": "an error in a change of 1.63 eV, against a bar of 0.50 and 1.60 for predicting no change"}}, "known_limit": "Against 12 measured cases on GaN and SiC, ten of this method's conduction edges were within about 0.8 eV, as often high as low. MgO's was about 3 eV too low, and that of an oxide of Al and Ti 1.5 eV too high. So a change in the barrier for electrons between insulators was no better than predicting none.", "caveats": ["By our own rule, a cell is partly crystallised if its cations' strongest Bragg peak is over half a perfect crystal's. Glassy ones have 0.15 to 0.4 of it, and some lie between.", "The hybrid's gaps of these glasses can miss those of real films by about 2 eV either way. Silica's is 9.9 eV against a measured 8.9 (Afanas'ev and Stesmans, 2000), and MgO's barriers on GaN are 2.3 eV for holes and 0.1 for electrons, against a measured 1.2 and 2.8 (Supardan and colleagues, 2019)."], "quench_ps": 13.8, "partly_crystallised": true, "strongest_bragg_peak_of_the_cations": 0.512, "barriers_ev": {"electrons": 0.257, "holes": 1.972}, "r2scan_gap_at_one_k_point_ev": 1.425, "largest_force_left_ev_angstrom": 0.128, "structure_from_learned_potential": {"lattice_angstrom": [[9.228, 5.328, 0.0], [-9.228, 5.328, 0.0], [0.0, 0.0, 46.149]], "sites_fractional": [["Si", 0.0002, 0.4967, 0.5952], ["Si", 0.1723, 0.8426, 0.5937], ["Si", 0.002, 0.0016, 0.5896], ["Si", 0.1648, 0.3317, 0.5958], ["Si", 0.3373, 0.6697, 0.5969], ["Si", 0.3377, 0.17, 0.5938], ["Si", 0.5063, 0.5017, 0.5954], ["Si", 0.6769, 0.8318, 0.5945], ["Si", 0.5028, 0.004, 0.5938], ["Si", 0.671, 0.3368, 0.5943], ["Si", 0.8428, 0.6677, 0.5931], ["Si", 0.8328, 0.1666, 0.5945], ["C", 0.1689, 0.6688, 0.5822], ["C", 0.3377, 0.0041, 0.5794], ["C", 0.1703, 0.1703, 0.58], ["C", 0.3347, 0.5006, 0.5825], ["C", 0.5053, 0.834, 0.5819], ["C", 0.5032, 0.3358, 0.5802], ["C", 0.6722, 0.6657, 0.5802], ["C", 0.8349, 0.002, 0.5797], ["C", 0.6691, 0.1685, 0.5801], ["C", 0.8383, 0.4999, 0.5798], ["C", 0.0044, 0.8362, 0.5787], ["C", 0.0012, 0.3323, 0.5806], ["Si", 0.1671, 0.6668, 0.5403], ["Si", 0.3343, 0.0009, 0.5391], ["Si", 0.1672, 0.1675, 0.5391], ["Si", 0.3333, 0.5002, 0.5405], ["Si", 0.5006, 0.833, 0.5402], ["Si", 0.5006, 0.3339, 0.5396], ["Si", 0.6671, 0.666, 0.5395], ["Si", 0.8332, 0.0003, 0.5389], ["Si", 0.667, 0.1671, 0.5395], ["Si", 0.8341, 0.4996, 0.5393], ["Si", 0.0006, 0.8337, 0.5385], ["Si", 0.0001, 0.3333, 0.5397], ["C", 0.1667, 0.5, 0.5257], ["C", 0.3333, 0.8333, 0.5257], ["C", 0.1667, 1.0, 0.5257], ["C", 0.3333, 0.3333, 0.5257], ["C", 0.5, 0.6667, 0.5257], ["C", 0.5, 0.1667, 0.5257], ["C", 0.6667, 0.5, 0.5257], ["C", 0.8333, 0.8333, 0.5257], ["C", 0.6667, 1.0, 0.5257], ["C", 0.8333, 0.3333, 0.5257], ["C", 0.0, 0.6667, 0.5257], ["C", 0.0, 0.1667, 0.5257], ["Si", 0.1667, 0.5, 0.4847], ["Si", 0.3333, 0.8333, 0.4847], ["Si", 0.1667, 1.0, 0.4847], ["Si", 0.3333, 0.3333, 0.4847], ["Si", 0.5, 0.6667, 0.4847], ["Si", 0.5, 0.1667, 0.4847], ["Si", 0.6667, 0.5, 0.4847], ["Si", 0.8333, 0.8333, 0.4847], ["Si", 0.6667, 1.0, 0.4847], ["Si", 0.8333, 0.3333, 0.4847], ["Si", 0.0, 0.6667, 0.4847], ["Si", 0.0, 0.1667, 0.4847], ["C", 0.1667, 0.6667, 0.471], ["C", 0.3333, 0.0, 0.471], ["C", 0.1667, 0.1667, 0.471], ["C", 0.3333, 0.5, 0.471], ["C", 0.5, 0.8333, 0.471], ["C", 0.5, 0.3333, 0.471], ["C", 0.6667, 0.6667, 0.471], ["C", 0.8333, 0.0, 0.471], ["C", 0.6667, 0.1667, 0.471], ["C", 0.8333, 0.5, 0.471], ["C", 0.0, 0.8333, 0.471], ["C", 0.0, 0.3333, 0.471], ["Si", 0.1667, 0.6667, 0.4301], ["Si", 0.3333, 0.0, 0.4301], ["Si", 0.1667, 0.1667, 0.4301], ["Si", 0.3333, 0.5, 0.4301], ["Si", 0.5, 0.8333, 0.4301], ["Si", 0.5, 0.3333, 0.4301], ["Si", 0.6667, 0.6667, 0.4301], ["Si", 0.8333, 0.0, 0.4301], ["Si", 0.6667, 0.1667, 0.4301], ["Si", 0.8333, 0.5, 0.4301], ["Si", 0.0, 0.8333, 0.4301], ["Si", 0.0, 0.3333, 0.4301], ["C", 1.0, 0.5, 0.4166], ["C", 0.1667, 0.8333, 0.4166], ["C", 0.0, 0.0, 0.4166], ["C", 0.1667, 0.3333, 0.4166], ["C", 0.3333, 0.6667, 0.4166], ["C", 0.3333, 0.1667, 0.4166], ["C", 0.5, 0.5, 0.4166], ["C", 0.6667, 0.8333, 0.4166], ["C", 0.5, 1.0, 0.4166], ["C", 0.6667, 0.3333, 0.4166], ["C", 0.8333, 0.6667, 0.4166], ["C", 0.8333, 0.1667, 0.4166], ["Si", 1.0, 0.5, 0.3756], ["Si", 0.1667, 0.8333, 0.3756], ["Si", 0.0, 0.0, 0.3756], ["Si", 0.1667, 0.3333, 0.3756], ["Si", 0.3333, 0.6667, 0.3756], ["Si", 0.3333, 0.1667, 0.3756], ["Si", 0.5, 0.5, 0.3756], ["Si", 0.6667, 0.8333, 0.3756], ["Si", 0.5, 1.0, 0.3756], ["Si", 0.6667, 0.3333, 0.3756], ["Si", 0.8333, 0.6667, 0.3756], ["Si", 0.8333, 0.1667, 0.3756], ["C", 0.1667, 0.6667, 0.3619], ["C", 0.3333, 0.0, 0.3619], ["C", 0.1667, 0.1667, 0.3619], ["C", 0.3333, 0.5, 0.3619], ["C", 0.5, 0.8333, 0.3619], ["C", 0.5, 0.3333, 0.3619], ["C", 0.6667, 0.6667, 0.3619], ["C", 0.8333, 0.0, 0.3619], ["C", 0.6667, 0.1667, 0.3619], ["C", 0.8333, 0.5, 0.3619], ["C", 0.0, 0.8333, 0.3619], ["C", 0.0, 0.3333, 0.3619], ["H", 0.1667, 0.6667, 0.3387], ["H", 0.3333, 0.0, 0.3387], ["H", 0.1667, 0.1667, 0.3387], ["H", 0.3333, 0.5, 0.3387], ["H", 0.5, 0.8333, 0.3387], ["H", 0.5, 0.3333, 0.3387], ["H", 0.6667, 0.6667, 0.3387], ["H", 0.8333, 0.0, 0.3387], ["H", 0.6667, 0.1667, 0.3387], ["H", 0.8333, 0.5, 0.3387], ["H", 0.0, 0.8333, 0.3387], ["H", 0.0, 0.3333, 0.3387], ["Si", 0.9994, 0.5033, 0.999], ["Si", 0.1657, 0.8425, 0.0011], ["Si", 0.99, 0.9973, 0.9992], ["Si", 0.1633, 0.3312, 0.9973], ["Si", 0.3329, 0.6701, 1.0], ["Si", 0.3382, 0.1685, 0.9976], ["Si", 0.5067, 0.5014, 0.0], ["Si", 0.6621, 0.8303, 0.0011], ["Si", 0.4967, 0.9995, 0.0005], ["Si", 0.6667, 0.3343, 0.9998], ["Si", 0.836, 0.6704, 0.0006], ["Si", 0.8251, 0.1603, 0.9996], ["C", 0.1653, 0.67, 0.0129], ["C", 0.3339, 0.004, 0.0141], ["C", 0.166, 0.1657, 0.0109], ["C", 0.333, 0.4994, 0.0115], ["C", 0.4973, 0.8335, 0.0141], ["C", 0.5002, 0.3332, 0.0133], ["C", 0.6677, 0.6672, 0.0143], ["C", 0.8282, 0.9988, 0.0142], ["C", 0.6644, 0.1669, 0.0136], ["C", 0.8333, 0.5006, 0.0132], ["C", 0.9983, 0.8369, 0.0144], ["C", 0.997, 0.3322, 0.0115], ["Si", 0.1663, 0.6672, 0.0543], ["Si", 0.3336, 0.0012, 0.0547], ["Si", 0.1669, 0.1666, 0.0534], ["Si", 0.3331, 0.4995, 0.0538], ["Si", 0.4993, 0.8334, 0.0548], ["Si", 0.4997, 0.3329, 0.0544], ["Si", 0.6669, 0.6666, 0.0549], ["Si", 0.8326, 0.9999, 0.0548], ["Si", 0.6664, 0.1668, 0.0545], ["Si", 0.8334, 0.4999, 0.0544], ["Si", 0.9997, 0.8343, 0.0549], ["Si", 0.9995, 0.333, 0.0537], ["C", 0.1667, 0.5, 0.0681], ["C", 0.3333, 0.8333, 0.0681], ["C", 0.1667, 1.0, 0.0681], ["C", 0.3333, 0.3333, 0.0681], ["C", 0.5, 0.6667, 0.0681], ["C", 0.5, 0.1667, 0.0681], ["C", 0.6667, 0.5, 0.0681], ["C", 0.8333, 0.8333, 0.0681], ["C", 0.6667, 1.0, 0.0681], ["C", 0.8333, 0.3333, 0.0681], ["C", 0.0, 0.6667, 0.0681], ["C", 0.0, 0.1667, 0.0681], ["Si", 0.1667, 0.5, 0.1091], ["Si", 0.3333, 0.8333, 0.1091], ["Si", 0.1667, 1.0, 0.1091], ["Si", 0.3333, 0.3333, 0.1091], ["Si", 0.5, 0.6667, 0.1091], ["Si", 0.5, 0.1667, 0.1091], ["Si", 0.6667, 0.5, 0.1091], ["Si", 0.8333, 0.8333, 0.1091], ["Si", 0.6667, 1.0, 0.1091], ["Si", 0.8333, 0.3333, 0.1091], ["Si", 0.0, 0.6667, 0.1091], ["Si", 0.0, 0.1667, 0.1091], ["C", 0.1667, 0.6667, 0.1228], ["C", 0.3333, 0.0, 0.1228], ["C", 0.1667, 0.1667, 0.1228], ["C", 0.3333, 0.5, 0.1228], ["C", 0.5, 0.8333, 0.1228], ["C", 0.5, 0.3333, 0.1228], ["C", 0.6667, 0.6667, 0.1228], ["C", 0.8333, 0.0, 0.1228], ["C", 0.6667, 0.1667, 0.1228], ["C", 0.8333, 0.5, 0.1228], ["C", 0.0, 0.8333, 0.1228], ["C", 0.0, 0.3333, 0.1228], ["Si", 0.1667, 0.6667, 0.1637], ["Si", 0.3333, 0.0, 0.1637], ["Si", 0.1667, 0.1667, 0.1637], ["Si", 0.3333, 0.5, 0.1637], ["Si", 0.5, 0.8333, 0.1637], ["Si", 0.5, 0.3333, 0.1637], ["Si", 0.6667, 0.6667, 0.1637], ["Si", 0.8333, 0.0, 0.1637], ["Si", 0.6667, 0.1667, 0.1637], ["Si", 0.8333, 0.5, 0.1637], ["Si", 0.0, 0.8333, 0.1637], ["Si", 0.0, 0.3333, 0.1637], ["C", 1.0, 0.5, 0.1772], ["C", 0.1667, 0.8333, 0.1772], ["C", 0.0, 0.0, 0.1772], ["C", 0.1667, 0.3333, 0.1772], ["C", 0.3333, 0.6667, 0.1772], ["C", 0.3333, 0.1667, 0.1772], ["C", 0.5, 0.5, 0.1772], ["C", 0.6667, 0.8333, 0.1772], ["C", 0.5, 1.0, 0.1772], ["C", 0.6667, 0.3333, 0.1772], ["C", 0.8333, 0.6667, 0.1772], ["C", 0.8333, 0.1667, 0.1772], ["Si", 1.0, 0.5, 0.2182], ["Si", 0.1667, 0.8333, 0.2182], ["Si", 0.0, 0.0, 0.2182], ["Si", 0.1667, 0.3333, 0.2182], ["Si", 0.3333, 0.6667, 0.2182], ["Si", 0.3333, 0.1667, 0.2182], ["Si", 0.5, 0.5, 0.2182], ["Si", 0.6667, 0.8333, 0.2182], ["Si", 0.5, 1.0, 0.2182], ["Si", 0.6667, 0.3333, 0.2182], ["Si", 0.8333, 0.6667, 0.2182], ["Si", 0.8333, 0.1667, 0.2182], ["C", 0.1667, 0.6667, 0.2319], ["C", 0.3333, 0.0, 0.2319], ["C", 0.1667, 0.1667, 0.2319], ["C", 0.3333, 0.5, 0.2319], ["C", 0.5, 0.8333, 0.2319], ["C", 0.5, 0.3333, 0.2319], ["C", 0.6667, 0.6667, 0.2319], ["C", 0.8333, 0.0, 0.2319], ["C", 0.6667, 0.1667, 0.2319], ["C", 0.8333, 0.5, 0.2319], ["C", 0.0, 0.8333, 0.2319], ["C", 0.0, 0.3333, 0.2319], ["H", 0.1667, 0.6667, 0.2551], ["H", 0.3333, 0.0, 0.2551], ["H", 0.1667, 0.1667, 0.2551], ["H", 0.3333, 0.5, 0.2551], ["H", 0.5, 0.8333, 0.2551], ["H", 0.5, 0.3333, 0.2551], ["H", 0.6667, 0.6667, 0.2551], ["H", 0.8333, 0.0, 0.2551], ["H", 0.6667, 0.1667, 0.2551], ["H", 0.8333, 0.5, 0.2551], ["H", 0.0, 0.8333, 0.2551], ["H", 0.0, 0.3333, 0.2551], ["La", 0.5186, 0.2014, 0.6636], ["O", 0.0282, 0.8233, 0.6816], ["O", 0.6743, 0.3433, 0.6289], ["O", 0.1766, 0.8667, 0.6284], ["La", 0.4873, 0.9975, 0.865], ["O", 0.2592, 0.8963, 0.8458], ["O", 0.5173, 0.5083, 0.6306], ["La", 0.7542, 0.4137, 0.7271], ["O", 0.3572, 0.1693, 0.9615], ["O", 0.0001, 0.4801, 0.6308], ["O", 0.1643, 0.5121, 0.9045], ["O", 0.2181, 0.5452, 0.8143], ["La", 0.3409, 0.2642, 0.868], ["O", 0.0347, 0.783, 0.7888], ["Hf", 0.197, 0.5358, 0.8595], ["O", 0.8708, 0.1204, 0.7973], ["La", 0.8865, 0.1381, 0.731], ["O", 0.0186, 0.5745, 0.7423], ["O", 0.4926, 0.0028, 0.9651], ["O", 0.0528, 0.0257, 0.8214], ["La", 0.1733, 0.7137, 0.934], ["O", 0.8461, 0.6751, 0.9656], ["O", 0.9026, 0.0962, 0.9101], ["La", 0.2604, 0.006, 0.801], ["O", 0.4819, 0.4736, 0.8974], ["O", 0.8081, 0.6643, 0.7248], ["La", 0.9125, 0.0742, 0.8587], ["O", 0.5981, 0.019, 0.9133], ["O", 0.5494, 0.3994, 0.7516], ["La", 0.0261, 0.5639, 0.7928], ["O", 0.6491, 0.821, 0.966], ["La", 0.7368, 0.6393, 0.666], ["O", 0.4674, 0.5074, 0.8377], ["La", 0.0639, 0.814, 0.7306], ["O", 0.2524, 0.7491, 0.709], ["O", 0.2921, 0.1939, 0.6861], ["La", 0.1301, 0.2835, 0.7994], ["O", 0.9778, 0.1461, 0.6825], ["Hf", 0.5996, 0.6603, 0.868], ["O", 0.5464, 0.0293, 0.694], ["La", 0.3069, 0.2301, 0.7357], ["O", 0.6286, 0.6614, 0.7865], ["La", 0.102, 0.0391, 0.656], ["O", 0.8315, 0.3057, 0.6913], ["La", 0.1307, 0.0272, 0.9311], ["O", 0.025, 0.5626, 0.8524], ["O", 0.7823, 0.3806, 0.8052], ["La", 0.5659, 0.4237, 0.8011], ["O", 0.331, 0.6746, 0.9642], ["O", 0.1332, 0.324, 0.8541], ["Hf", 0.9605, 0.3025, 0.6612], ["O", 0.7039, 0.9074, 0.746], ["O", 0.0364, 0.7835, 0.9086], ["La", 0.5788, 0.639, 0.7349], ["O", 0.8062, 0.1412, 0.9636], ["O", 0.0049, 0.5115, 0.9628], ["O", 0.1118, 0.0537, 0.8805], ["O", 0.6644, 0.3321, 0.9638], ["La", 0.8635, 0.8886, 0.7867], ["Hf", 0.1996, 0.5483, 0.7284], ["La", 0.7667, 0.3863, 0.8604], ["O", 0.1375, 0.4748, 0.6844], ["O", 0.3301, 0.1722, 0.6288], ["O", 0.0799, 0.3703, 0.7566], ["O", 0.7277, 0.3285, 0.9099], ["O", 0.6991, 0.1835, 0.7564], ["O", 0.5004, 0.011, 0.6289], ["La", 0.5632, 0.8792, 0.6599], ["O", 0.5269, 0.5043, 0.9644], ["Hf", 0.7241, 0.9519, 0.9324], ["Hf", 0.7096, 0.1599, 0.7998], ["O", 0.6731, 0.7767, 0.9068], ["O", 0.1489, 0.3151, 0.6315], ["La", 0.0258, 0.8122, 0.8607], ["O", 0.7575, 0.6044, 0.8681], ["O", 0.1661, 0.8645, 0.9659], ["O", 0.5127, 0.9787, 0.8026], ["O", 0.3054, 0.007, 0.7507], ["Hf", 0.5402, 0.1588, 0.936], ["La", 0.4774, 0.9375, 0.7389], ["O", 0.9631, 0.9898, 0.9642], ["O", 0.7043, 0.8332, 0.6292], ["La", 0.1384, 0.6911, 0.6612], ["La", 0.7224, 0.5547, 0.9291], ["O", 0.3218, 0.2509, 0.7915], ["O", 0.4013, 0.118, 0.9032], ["O", 0.8301, 0.1619, 0.6298], ["O", 0.4078, 0.7062, 0.8626], ["O", 0.6079, 0.4204, 0.6895], ["O", 0.3644, 0.682, 0.7575], ["O", 0.5099, 0.2326, 0.8421], ["O", 0.5506, 0.6819, 0.6847], ["La", 0.3452, 0.4461, 0.6679], ["La", 0.3628, 0.5137, 0.9355], ["O", 0.0426, 0.0529, 0.7515], ["O", 0.331, 0.4586, 0.7204], ["O", 0.8733, 0.6764, 0.6272], ["O", 0.7358, 0.1561, 0.8468], ["La", 0.467, 0.7224, 0.8068], ["La", 0.9454, 0.3179, 0.9301], ["O", 0.3406, 0.6778, 0.6328], ["O", 0.1584, 0.3323, 0.961], ["O", 0.7144, 0.8343, 0.8412]]}, "structure_after_r2scan": {"lattice_angstrom": [[9.228, 5.328, 0.0], [-9.228, 5.328, 0.0], [0.0, 0.0, 46.149]], "sites_fractional": [["Si", 0.997, 0.4949, 0.5951], ["Si", 0.1715, 0.8427, 0.5939], ["Si", 0.9991, 0.9994, 0.584], ["Si", 0.1607, 0.3299, 0.5959], ["Si", 0.3347, 0.6681, 0.5972], ["Si", 0.3368, 0.1687, 0.5939], ["Si", 0.5034, 0.5002, 0.5953], ["Si", 0.6757, 0.8295, 0.5946], ["Si", 0.5007, 0.0033, 0.5939], ["Si", 0.6682, 0.335, 0.5946], ["Si", 0.8388, 0.664, 0.5933], ["Si", 0.8299, 0.1663, 0.5941], ["C", 0.1669, 0.6683, 0.5826], ["C", 0.3359, 0.003, 0.5794], ["C", 0.1675, 0.1678, 0.5804], ["C", 0.3318, 0.4987, 0.5828], ["C", 0.5042, 0.833, 0.5824], ["C", 0.501, 0.3346, 0.5803], ["C", 0.6702, 0.6641, 0.5802], ["C", 0.8327, 0.0009, 0.5796], ["C", 0.6668, 0.1674, 0.58], ["C", 0.8355, 0.4981, 0.5798], ["C", 0.0018, 0.8339, 0.5789], ["C", 0.9988, 0.3311, 0.5805], ["Si", 0.1671, 0.6668, 0.5405], ["Si", 0.3346, 0.0007, 0.5392], ["Si", 0.1676, 0.1678, 0.5384], ["Si", 0.3326, 0.5001, 0.5407], ["Si", 0.5003, 0.8324, 0.5405], ["Si", 0.5007, 0.3335, 0.5397], ["Si", 0.6664, 0.6652, 0.5396], ["Si", 0.832, 0.0001, 0.5382], ["Si", 0.6667, 0.1674, 0.5395], ["Si", 0.8331, 0.4989, 0.5395], ["Si", 0.0001, 0.8324, 0.538], ["Si", 0.9997, 0.3336, 0.5397], ["C", 0.1667, 0.5, 0.5257], ["C", 0.3333, 0.8333, 0.5257], ["C", 0.1667, 1.0, 0.5257], ["C", 0.3333, 0.3333, 0.5257], ["C", 0.5, 0.6667, 0.5257], ["C", 0.5, 0.1667, 0.5257], ["C", 0.6667, 0.5, 0.5257], ["C", 0.8333, 0.8333, 0.5257], ["C", 0.6667, 1.0, 0.5257], ["C", 0.8333, 0.3333, 0.5257], ["C", 0.0, 0.6667, 0.5257], ["C", 0.0, 0.1667, 0.5257], ["Si", 0.1667, 0.5, 0.4847], ["Si", 0.3333, 0.8333, 0.4847], ["Si", 0.1667, 1.0, 0.4847], ["Si", 0.3333, 0.3333, 0.4847], ["Si", 0.5, 0.6667, 0.4847], ["Si", 0.5, 0.1667, 0.4847], ["Si", 0.6667, 0.5, 0.4847], ["Si", 0.8333, 0.8333, 0.4847], ["Si", 0.6667, 1.0, 0.4847], ["Si", 0.8333, 0.3333, 0.4847], ["Si", 0.0, 0.6667, 0.4847], ["Si", 0.0, 0.1667, 0.4847], ["C", 0.1667, 0.6667, 0.471], ["C", 0.3333, 0.0, 0.471], ["C", 0.1667, 0.1667, 0.471], ["C", 0.3333, 0.5, 0.471], ["C", 0.5, 0.8333, 0.471], ["C", 0.5, 0.3333, 0.471], ["C", 0.6667, 0.6667, 0.471], ["C", 0.8333, 0.0, 0.471], ["C", 0.6667, 0.1667, 0.471], ["C", 0.8333, 0.5, 0.471], ["C", 0.0, 0.8333, 0.471], ["C", 0.0, 0.3333, 0.471], ["Si", 0.1667, 0.6667, 0.4301], ["Si", 0.3333, 0.0, 0.4301], ["Si", 0.1667, 0.1667, 0.4301], ["Si", 0.3333, 0.5, 0.4301], ["Si", 0.5, 0.8333, 0.4301], ["Si", 0.5, 0.3333, 0.4301], ["Si", 0.6667, 0.6667, 0.4301], ["Si", 0.8333, 0.0, 0.4301], ["Si", 0.6667, 0.1667, 0.4301], ["Si", 0.8333, 0.5, 0.4301], ["Si", 0.0, 0.8333, 0.4301], ["Si", 0.0, 0.3333, 0.4301], ["C", 1.0, 0.5, 0.4166], ["C", 0.1667, 0.8333, 0.4166], ["C", 0.0, 0.0, 0.4166], ["C", 0.1667, 0.3333, 0.4166], ["C", 0.3333, 0.6667, 0.4166], ["C", 0.3333, 0.1667, 0.4166], ["C", 0.5, 0.5, 0.4166], ["C", 0.6667, 0.8333, 0.4166], ["C", 0.5, 1.0, 0.4166], ["C", 0.6667, 0.3333, 0.4166], ["C", 0.8333, 0.6667, 0.4166], ["C", 0.8333, 0.1667, 0.4166], ["Si", 1.0, 0.5, 0.3756], ["Si", 0.1667, 0.8333, 0.3756], ["Si", 0.0, 0.0, 0.3756], ["Si", 0.1667, 0.3333, 0.3756], ["Si", 0.3333, 0.6667, 0.3756], ["Si", 0.3333, 0.1667, 0.3756], ["Si", 0.5, 0.5, 0.3756], ["Si", 0.6667, 0.8333, 0.3756], ["Si", 0.5, 1.0, 0.3756], ["Si", 0.6667, 0.3333, 0.3756], ["Si", 0.8333, 0.6667, 0.3756], ["Si", 0.8333, 0.1667, 0.3756], ["C", 0.1667, 0.6667, 0.3619], ["C", 0.3333, 0.0, 0.3619], ["C", 0.1667, 0.1667, 0.3619], ["C", 0.3333, 0.5, 0.3619], ["C", 0.5, 0.8333, 0.3619], ["C", 0.5, 0.3333, 0.3619], ["C", 0.6667, 0.6667, 0.3619], ["C", 0.8333, 0.0, 0.3619], ["C", 0.6667, 0.1667, 0.3619], ["C", 0.8333, 0.5, 0.3619], ["C", 0.0, 0.8333, 0.3619], ["C", 0.0, 0.3333, 0.3619], ["H", 0.1667, 0.6667, 0.3387], ["H", 0.3333, 0.0, 0.3387], ["H", 0.1667, 0.1667, 0.3387], ["H", 0.3333, 0.5, 0.3387], ["H", 0.5, 0.8333, 0.3387], ["H", 0.5, 0.3333, 0.3387], ["H", 0.6667, 0.6667, 0.3387], ["H", 0.8333, 0.0, 0.3387], ["H", 0.6667, 0.1667, 0.3387], ["H", 0.8333, 0.5, 0.3387], ["H", 0.0, 0.8333, 0.3387], ["H", 0.0, 0.3333, 0.3387], ["Si", 0.9946, 0.4949, 0.9992], ["Si", 0.1657, 0.8381, 0.0007], ["Si", 0.9952, 0.0035, 0.0002], ["Si", 0.1678, 0.3323, 0.9988], ["Si", 0.3312, 0.6712, 0.9998], ["Si", 0.3346, 0.1656, 0.9992], ["Si", 0.5051, 0.5003, 0.0001], ["Si", 0.6639, 0.8292, 0.0007], ["Si", 0.5002, 0.0002, 0.0004], ["Si", 0.663, 0.3319, 0.9996], ["Si", 0.8372, 0.6692, 0.0003], ["Si", 0.8222, 0.157, 0.0006], ["C", 0.1616, 0.6655, 0.0128], ["C", 0.3343, 0.0005, 0.0138], ["C", 0.1681, 0.1675, 0.0128], ["C", 0.3344, 0.5021, 0.0119], ["C", 0.4985, 0.8333, 0.0138], ["C", 0.4981, 0.3321, 0.0137], ["C", 0.6685, 0.666, 0.0139], ["C", 0.8283, 0.9968, 0.0146], ["C", 0.6638, 0.1672, 0.0141], ["C", 0.8314, 0.4981, 0.0131], ["C", 0.9999, 0.8376, 0.0139], ["C", 0.9969, 0.3283, 0.012], ["Si", 0.1654, 0.6663, 0.0542], ["Si", 0.3337, 0.0003, 0.0545], ["Si", 0.1673, 0.1669, 0.0541], ["Si", 0.3336, 0.5003, 0.0539], ["Si", 0.4996, 0.8334, 0.0546], ["Si", 0.4995, 0.3328, 0.0545], ["Si", 0.6671, 0.6665, 0.0546], ["Si", 0.8323, 0.9992, 0.0549], ["Si", 0.666, 0.1669, 0.0547], ["Si", 0.8328, 0.4993, 0.0542], ["Si", 0.9998, 0.8343, 0.0545], ["Si", 0.9992, 0.332, 0.0539], ["C", 0.1667, 0.5, 0.0681], ["C", 0.3333, 0.8333, 0.0681], ["C", 0.1667, 1.0, 0.0681], ["C", 0.3333, 0.3333, 0.0681], ["C", 0.5, 0.6667, 0.0681], ["C", 0.5, 0.1667, 0.0681], ["C", 0.6667, 0.5, 0.0681], ["C", 0.8333, 0.8333, 0.0681], ["C", 0.6667, 1.0, 0.0681], ["C", 0.8333, 0.3333, 0.0681], ["C", 0.0, 0.6667, 0.0681], ["C", 0.0, 0.1667, 0.0681], ["Si", 0.1667, 0.5, 0.1091], ["Si", 0.3333, 0.8333, 0.1091], ["Si", 0.1667, 1.0, 0.1091], ["Si", 0.3333, 0.3333, 0.1091], ["Si", 0.5, 0.6667, 0.1091], ["Si", 0.5, 0.1667, 0.1091], ["Si", 0.6667, 0.5, 0.1091], ["Si", 0.8333, 0.8333, 0.1091], ["Si", 0.6667, 1.0, 0.1091], ["Si", 0.8333, 0.3333, 0.1091], ["Si", 0.0, 0.6667, 0.1091], ["Si", 0.0, 0.1667, 0.1091], ["C", 0.1667, 0.6667, 0.1228], ["C", 0.3333, 0.0, 0.1228], ["C", 0.1667, 0.1667, 0.1228], ["C", 0.3333, 0.5, 0.1228], ["C", 0.5, 0.8333, 0.1228], ["C", 0.5, 0.3333, 0.1228], ["C", 0.6667, 0.6667, 0.1228], ["C", 0.8333, 0.0, 0.1228], ["C", 0.6667, 0.1667, 0.1228], ["C", 0.8333, 0.5, 0.1228], ["C", 0.0, 0.8333, 0.1228], ["C", 0.0, 0.3333, 0.1228], ["Si", 0.1667, 0.6667, 0.1637], ["Si", 0.3333, 0.0, 0.1637], ["Si", 0.1667, 0.1667, 0.1637], ["Si", 0.3333, 0.5, 0.1637], ["Si", 0.5, 0.8333, 0.1637], ["Si", 0.5, 0.3333, 0.1637], ["Si", 0.6667, 0.6667, 0.1637], ["Si", 0.8333, 0.0, 0.1637], ["Si", 0.6667, 0.1667, 0.1637], ["Si", 0.8333, 0.5, 0.1637], ["Si", 0.0, 0.8333, 0.1637], ["Si", 0.0, 0.3333, 0.1637], ["C", 1.0, 0.5, 0.1772], ["C", 0.1667, 0.8333, 0.1772], ["C", 0.0, 0.0, 0.1772], ["C", 0.1667, 0.3333, 0.1772], ["C", 0.3333, 0.6667, 0.1772], ["C", 0.3333, 0.1667, 0.1772], ["C", 0.5, 0.5, 0.1772], ["C", 0.6667, 0.8333, 0.1772], ["C", 0.5, 1.0, 0.1772], ["C", 0.6667, 0.3333, 0.1772], ["C", 0.8333, 0.6667, 0.1772], ["C", 0.8333, 0.1667, 0.1772], ["Si", 1.0, 0.5, 0.2182], ["Si", 0.1667, 0.8333, 0.2182], ["Si", 0.0, 0.0, 0.2182], ["Si", 0.1667, 0.3333, 0.2182], ["Si", 0.3333, 0.6667, 0.2182], ["Si", 0.3333, 0.1667, 0.2182], ["Si", 0.5, 0.5, 0.2182], ["Si", 0.6667, 0.8333, 0.2182], ["Si", 0.5, 1.0, 0.2182], ["Si", 0.6667, 0.3333, 0.2182], ["Si", 0.8333, 0.6667, 0.2182], ["Si", 0.8333, 0.1667, 0.2182], ["C", 0.1667, 0.6667, 0.2319], ["C", 0.3333, 0.0, 0.2319], ["C", 0.1667, 0.1667, 0.2319], ["C", 0.3333, 0.5, 0.2319], ["C", 0.5, 0.8333, 0.2319], ["C", 0.5, 0.3333, 0.2319], ["C", 0.6667, 0.6667, 0.2319], ["C", 0.8333, 0.0, 0.2319], ["C", 0.6667, 0.1667, 0.2319], ["C", 0.8333, 0.5, 0.2319], ["C", 0.0, 0.8333, 0.2319], ["C", 0.0, 0.3333, 0.2319], ["H", 0.1667, 0.6667, 0.2551], ["H", 0.3333, 0.0, 0.2551], ["H", 0.1667, 0.1667, 0.2551], ["H", 0.3333, 0.5, 0.2551], ["H", 0.5, 0.8333, 0.2551], ["H", 0.5, 0.3333, 0.2551], ["H", 0.6667, 0.6667, 0.2551], ["H", 0.8333, 0.0, 0.2551], ["H", 0.6667, 0.1667, 0.2551], ["H", 0.8333, 0.5, 0.2551], ["H", 0.0, 0.8333, 0.2551], ["H", 0.0, 0.3333, 0.2551], ["La", 0.5066, 0.1971, 0.6633], ["O", 0.0062, 0.8175, 0.6812], ["O", 0.6701, 0.3398, 0.6293], ["O", 0.1712, 0.8696, 0.6285], ["La", 0.4367, 0.975, 0.8631], ["O", 0.2069, 0.887, 0.8465], ["O", 0.5137, 0.5085, 0.6304], ["La", 0.7208, 0.3973, 0.7275], ["O", 0.3442, 0.1587, 0.9633], ["O", 0.9935, 0.4757, 0.6307], ["O", 0.1427, 0.4918, 0.9044], ["O", 0.1706, 0.5267, 0.8135], ["La", 0.2878, 0.2412, 0.8678], ["O", 0.9909, 0.7683, 0.7908], ["Hf", 0.1526, 0.5188, 0.8591], ["O", 0.8279, 0.1052, 0.7985], ["La", 0.85, 0.118, 0.7298], ["O", 0.9879, 0.5501, 0.7445], ["O", 0.5097, 0.0059, 0.9645], ["O", 0.0191, 0.0189, 0.8226], ["La", 0.1341, 0.6775, 0.9338], ["O", 0.8522, 0.6729, 0.9653], ["O", 0.8054, 0.0671, 0.9088], ["La", 0.2191, 0.9957, 0.801], ["O", 0.4377, 0.4524, 0.8952], ["O", 0.7826, 0.6485, 0.7259], ["La", 0.8612, 0.0595, 0.8588], ["O", 0.5028, 0.9884, 0.9116], ["O", 0.5117, 0.3807, 0.7512], ["La", 0.9796, 0.552, 0.7946], ["O", 0.6539, 0.8209, 0.9655], ["La", 0.727, 0.6366, 0.6653], ["O", 0.4293, 0.5006, 0.8369], ["La", 0.034, 0.7991, 0.7304], ["O", 0.217, 0.7336, 0.7097], ["O", 0.2689, 0.1747, 0.6865], ["La", 0.0863, 0.2661, 0.7993], ["O", 0.9551, 0.1357, 0.6823], ["Hf", 0.5536, 0.6427, 0.8691], ["O", 0.5245, 0.0153, 0.6937], ["La", 0.2627, 0.2196, 0.7355], ["O", 0.5958, 0.6474, 0.7865], ["La", 0.092, 0.0377, 0.6557], ["O", 0.8073, 0.2956, 0.6905], ["La", 0.1146, 0.995, 0.9313], ["O", 0.9788, 0.5427, 0.853], ["O", 0.7363, 0.3638, 0.8052], ["La", 0.5233, 0.4074, 0.8005], ["O", 0.3255, 0.6824, 0.9641], ["O", 0.0856, 0.3065, 0.8538], ["Hf", 0.9428, 0.297, 0.6614], ["O", 0.6679, 0.8914, 0.7464], ["O", 0.9973, 0.7525, 0.9085], ["La", 0.5525, 0.6272, 0.7341], ["O", 0.7937, 0.132, 0.9651], ["O", 0.9897, 0.4836, 0.9631], ["O", 0.0513, 0.0377, 0.8845], ["O", 0.6502, 0.3251, 0.964], ["La", 0.8252, 0.8724, 0.7867], ["Hf", 0.1692, 0.5312, 0.728], ["La", 0.7159, 0.3663, 0.861], ["O", 0.1172, 0.4674, 0.6836], ["O", 0.3245, 0.1724, 0.6288], ["O", 0.0599, 0.3357, 0.7519], ["O", 0.6632, 0.3129, 0.9086], ["O", 0.6633, 0.1685, 0.756], ["O", 0.4945, 0.0105, 0.6289], ["La", 0.5642, 0.8826, 0.6587], ["O", 0.5219, 0.5017, 0.9645], ["Hf", 0.6381, 0.9388, 0.934], ["Hf", 0.6656, 0.1426, 0.7994], ["O", 0.5721, 0.7511, 0.9084], ["O", 0.1396, 0.3063, 0.6314], ["La", 0.9732, 0.7971, 0.8612], ["O", 0.7178, 0.595, 0.8722], ["O", 0.1684, 0.8523, 0.9653], ["O", 0.4714, 0.9585, 0.8024], ["O", 0.2701, 0.9938, 0.7511], ["Hf", 0.5009, 0.1573, 0.9354], ["La", 0.4407, 0.9218, 0.7382], ["O", 0.987, 0.0217, 0.9654], ["O", 0.7101, 0.8341, 0.6292], ["La", 0.1255, 0.688, 0.6603], ["La", 0.7122, 0.5435, 0.9303], ["O", 0.2794, 0.2395, 0.7909], ["O", 0.3478, 0.1212, 0.9048], ["O", 0.8225, 0.1548, 0.6293], ["O", 0.3597, 0.6965, 0.8597], ["O", 0.586, 0.4156, 0.6888], ["O", 0.332, 0.6639, 0.7569], ["O", 0.4586, 0.2122, 0.8407], ["O", 0.5414, 0.6823, 0.6838], ["La", 0.3357, 0.4492, 0.6665], ["La", 0.3697, 0.532, 0.935], ["O", 0.0009, 0.0246, 0.7517], ["O", 0.3113, 0.4538, 0.7182], ["O", 0.8722, 0.6741, 0.6274], ["O", 0.6868, 0.1397, 0.8464], ["La", 0.4245, 0.7014, 0.806], ["La", 0.9663, 0.2752, 0.9346], ["O", 0.3359, 0.6742, 0.6333], ["O", 0.1722, 0.3367, 0.9626], ["O", 0.6854, 0.8183, 0.8434]]}, "definitions": "The barrier for holes is the channel's valence edge less the insulator's, and that for electrons is the insulator's conduction edge less the channel's. By our own rule, the glass's valence edge passes over one filled level for every 20 anions, which in oxides usually puts it 0.2 to 0.7 eV under the highest, and with nitrogen can put it further. Its conduction edge passes over up to as many empty levels that are spread over fewer than ten atoms.", "run_times": ["r²SCAN and HSE06 on the channel's crystal (8 atoms): 8 s on 16 vCPUs (Intel Xeon).", "melt, quench and vibrations of the glass with PET-MAD, 6 runs (91 atoms): 1,328 to 1,493 s each on 4 vCPUs (AMD EPYC).", "r²SCAN relaxation of the glass in the DFT code, 6 runs (91 atoms): 168 to 348 s each on 16 vCPUs (AMD EPYC, Intel Xeon).", "levels of the glass in the DFT code, once with HSE06 and twice with dielectric-dependent PBE0, 6 runs (91 atoms): 283 to 843 s each on 16 vCPUs (AMD EPYC, Intel Xeon).", "melt and quench of the insulator on the channel with PET-MAD, 10 runs (271 atoms): 712 to 1,707 s each on 16 vCPUs (AMD EPYC, Intel Xeon).", "r²SCAN relaxation of the stack in the DFT code, 10 runs (367 atoms): 239 to 702 s each on 16 vCPUs (AMD EPYC, Intel Xeon)."]}